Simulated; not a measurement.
{"formula": "MgPdSn", "space_group": "F-43m", "property": "orbital make-up of the electronic states", "method": {"name": "r²SCAN, with Löwdin's projections of the states", "program": "our DFT code", "known_error": "In our tests on 61 crystals, our DFT code and VASP agreed within 0.05 eV on a centre and 1 point on a share nine times in ten, but another choice of orbitals often changes a share by 10 to 60% of itself, and typically moves a centre by 0.1 eV, or by 0.3 for an early metal's d and 0.7 for a metal's p."}, "notes": ["Our DFT code projects the states on free atoms' orbitals, made orthogonal by Löwdin's method, and our own script averages over energy, so counts and shares are approximate.", "A shell's centre is the mean energy of the middle 80% of its filled states, over all its element's atoms, and its marks are the means around their 10% and 90% points. Its count includes its share of the bonds, so a formally empty shell has one too.", "Energies are from the Fermi level, and states are counted down to −12 eV, or −17 for Sn 5s and Sn 5p. A shell may have gaps between its marks, so its centre is a mean and needn't be a level. Weight in a distant band can pull a mark far out, and the centre too.", "Densities of states are of both spins, and are converged to about 5%, except beside narrow peaks and in dips. Those at the Fermi level are averaged over about 0.1 eV, so beside a steep edge they take in its tail.", "The rest of the states lies in shells that aren't named, such as most elements' outer s, or in no orbital, as between the atoms. Most metals' empty p shells aren't projected on, so their neighbours' counts and shares take in part of that weight.", "These states are calculated without spin–orbit coupling, which would split Sn 5p."], "structure": {"cell": {"a": 6.3}, "sites": [["Mg", "4a", 0, 0, 0], ["Pd", "4c", 0.25, 0.25, 0.25], ["Sn", "4b", 0.5, 0.5, 0.5]], "relaxed_in": "r²SCAN", "starting_structure": "a calculated one, made by putting other elements into a structure from the Materials Project or the Crystallography Open Database and relaxing it with the learned potential PET-OMat"}, "values": {"filled_shells": {"Pd 4d": {"electrons_per_atom": 9.5, "centre_eV": -3.45, "lower_mark_eV": -4.4, "upper_mark_eV": -2.3}, "Sn 5s": {"electrons_per_atom": 1.6, "centre_eV": -7.38, "lower_mark_eV": -8.8, "upper_mark_eV": -2.1}, "Sn 5p": {"electrons_per_atom": 3.2, "centre_eV": -2.66, "lower_mark_eV": -4.8, "upper_mark_eV": -0.4}}, "states_at_the_fermi_level_per_eV_per_atom": 0.42, "mean_states_per_eV_per_atom_in_ranges_from_the_fermi_level": {"−1.5 to 0 eV": 0.45, "−0.3 to 0 eV": 0.44, "0 to 0.3 eV": 0.4, "0 to 1.5 eV": 0.34}, "shares_at_the_fermi_level_percent": {"Sn 5p": 62, "Pd 4d": 16, "Sn 5s": 5, "the rest": 17}, "states_at_the_fermi_level_per_eV_per_atom_of_its_element": {"Pd 4d": 0.2, "Sn 5s": 0.058, "Sn 5p": 0.78}}, "ground_state": {"method": "r²SCAN", "program": "our DFT code", "energy_above_hull_meV_per_atom": 0, "magnetic_order": "none"}, "notes_on_the_results": {"notes": ["Within 1.5 eV of the Fermi level the density of states, per eV and atom and averaged over about 0.1 eV, is highest (0.51) at −1.00 eV. Within 1.5 eV of the Fermi level it is lowest (0.19) at the upper end of that range."]}, "run_times": {"this_property": ["Our DFT code, r²SCAN single point with density of states (3 atoms, 10×10×10 k-mesh, 18×18×18 k-mesh for the density of states): 14 s on 4 vCPUs (AMD EPYC)."]}}